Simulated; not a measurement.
{"formula": "Ti4ZnAl5", "space_group": "P4/m", "property": "optical response and colour of a metal", "method": {"name": "r²SCAN", "program": "dft", "known_error": "In our tests on 21 metals, its reflectance near 633 nm missed the measured one by 4 percentage points in the median, but by 19 to 28 in copper, TiN and AuAl₂, and in an earlier test by 38 in VN."}, "notes": ["The spectrum is that of independent particles, without local fields or spin–orbit coupling. The free electrons' damping isn't calculated, but taken as 0.1 eV. The transitions between bands are smeared by 0.1 eV, and their lifetimes, which would smooth peaks and dips, are left out.", "A reflectance is a flat surface's at normal incidence, and the colour is that of its mirror reflection in daylight. They and ε are means over polarisations. The film is free-standing and has that mean ε, and the sunlight is AM1.5G. The sphere is far smaller than the wavelength, and a value for a range is a mean over photon energy.", "The lowest plasmon is taken as the first energy at which ε₁ rises through zero with an ε₂ under 2, or under 5 if that zero is sharp. The strongest peak of energy loss can lie far higher. Over 8 eV ε₁ often grazes zero, so the plasmon can be many eV wide, and another zero could have counted. Its energy hasn't been tested against measurement."], "structure": {"cell": {"a": 6.29, "c": 3.985}, "sites": [["Ti", "4j", 0.1979, 0.382, 0], ["Zn", "1a", 0, 0, 0], ["Al", "1d", 0.5, 0.5, 0.5], ["Al", "4k", 0.1002, 0.6933, 0.5]], "relaxed_in": "r²SCAN", "starting_structure": "a calculated one, made by putting other elements into a structure from the Materials Project or the Crystallography Open Database and relaxing it with the learned potential PET-OMat"}, "values": {"unscreened_plasma_energy_of_free_electrons_eV": 2.93, "polarisation_of_plasmon_and_onset": "none, as they are those of the mean ε", "lowest_plasmon_eV": 16.41, "interband_onset_eV": null, "reflectance_percent": {"450 nm": 48, "550 nm": 52, "633 nm": 54, "650 nm": 54}, "permittivity_at_633_nm": {"ε1": -0.59, "ε2": 19}, "interband_ε2": {"0.5 eV": 77, "0.75 eV": 43, "1 eV": 35, "1.25 eV": 29, "1.5 eV": 26, "2 eV": 19, "3 eV": 13, "5 eV": 11}, "plasmonic_quality_−ε1/ε2_at_633_nm": 0.03, "colour_CIELAB": {"L*": 77, "a*": 0, "b*": 4, "C*": 4}, "sunlight_absorbed_by_an_opaque_piece_percent": 43, "daylight_through_a_10_nm_film_percent": 25, "width_of_hyperbolic_range_eV": 0.0, "absorption_of_a_small_sphere_in_water_um2_per_um3": {"400 to 700 nm": 16, "700 to 1350 nm": 5.1}, "mean_interband_ε2_from_800_to_2500_nm": 38}, "ground_state": {"method": "r²SCAN", "program": "dft", "energy_above_hull_meV_per_atom": 7, "magnetic_order": "none"}, "notes_on_the_results": {"notes": ["The free electrons' plasma energy is 2.93 eV (2.9 across c and 3.0 along c). The mean ε₁ first rises through zero at 1.22 eV, but with an ε₂ of 30 that is too damped to count as a plasmon. The lowest zero that is sharp, or has little loss, is the plasmon at 16.41 eV.", "Up to 8 eV, the mean ε₂ of the transitions between bands has a local peak of 15 at 5.6 eV. It is already over 1 at 0.3 eV, the lowest energy that is looked at, so no onset is given. A clear window, in which it stays under 1 just above the plasmon, is looked for only where the plasmon lies under 5 eV.", "At 633 nm, by axis, ε is −2.1 + 20i across c and 2.4 + 18i along c. Depending on the polarisation, it reflects 56% across c and 50% along c, a contrast of 6 points.", "Between 0.5 and 5 eV, a small sphere of it in water absorbs with its most prominent peak at 4.40 eV, where its cross-section for each volume is 40 μm² per μm³ and ε is 0.93 + 8.8i for the polarisation that absorbs most. The sphere's plasmon needs ε₁ near −3.5 and a small ε₂.", "From 1.12 eV to 2.81 eV, ε₁ is negative for one polarisation and positive for another, and that is the widest of several such stretches. But to count as hyperbolic it has to be larger in size than ε₂ in both, and no such range is 0.05 eV wide. Within that stretch it comes nearest at 2.36 eV, where ε is −1.9 + 16i across c and 2.7 + 18i along c."]}, "run_times": {"this_property": ["r²SCAN single point with independent-particle optics (10 atoms, 350 k-points, 175-point k-mesh for the optics, 107 bands, k·p interpolation between the k-points): 50 s on 4 vCPUs (AMD EPYC)."]}}